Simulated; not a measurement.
{"formula": "YInO3", "space_group": "R-3c", "property": "electric field gradients and quadrupole couplings", "method": {"name": "r²SCAN", "program": "dft", "known_error": "In our tests on 74 crystals, 83 quadrupole couplings of various elements lay typically 10% from the measured ones, and within 25% four times in five, though small ones can be far off."}, "notes": ["The gradients are for atoms at rest. Vzz is the tensor's principal value of largest size. A coupling is the size of eQVzz/h, for the isotope's tabulated quadrupole moment Q (Stone, IAEA, INDC(NDS)-0833, 2021).", "Spin–orbit coupling is left out, which can move the gradients at and beside In. In our tests it moved some heavy elements' by next to nothing, and Bi's in Bi₂Se₃ by over half.", "The remaining notes are on the crystal's structure and ground state.", "The gap in r²SCAN is typically 20 to 30% too narrow, by our tests."], "caution": "The crystal's structure or ground state is in some doubt; see the notes after the results.", "values": {"sites": {"Y": {"Vzz_1e21_V_per_m2": 19.4, "asymmetry": 0.0}, "In": {"Vzz_1e21_V_per_m2": 3.91, "asymmetry": 0.0, "Vzz_axis": "along c", "isotope": "115In", "quadrupole_coupling_size_MHz": 72.9, "highest_NQR_line_MHz": 12.2}, "O": {"Vzz_1e21_V_per_m2": 4.26, "asymmetry": 0.41, "isotope": "17O", "quadrupole_coupling_size_MHz": 2.64, "highest_NQR_line_MHz": 0.768}}}, "structure": {"cell": {"a": 5.765, "c": 13.781}, "sites": [["Y", "6a", 0, 0, 0.25], ["In", "6b", 0, 0, 0], ["O", "18e", 0.3769, 0, 0.25]], "relaxed_in": "r²SCAN", "starting_structure": "a guess, made by putting other elements into a known structure and scaling its cell"}, "ground_state": {"method": "r²SCAN", "program": "dft", "energy_above_hull_meV_per_atom": 161, "magnetic_order": "none"}, "notes_on_the_results": {"notes": ["By Löwdin's projections, In's p orbital along the axis of Vzz holds 0.43 electrons, and the two across it 0.43 each on average. These counts move charge from anions to cations, so they compare only between sites with like neighbours, and to about 0.03 electron. In our tests an imbalance of under 0.2 electron followed the gradient poorly.", "The remaining notes are on the crystal's structure and ground state.", "Another structure of this formula, a measured one (COD 4031663) in space group P6_3cm, lies 157 meV per atom below the crystal."]}, "run_times": {"this_property": ["r²SCAN single point with electric field gradients (10 atoms, 7×7×7 k-mesh): 9 s on 4 vCPUs (AMD EPYC).", "r²SCAN single point (10 atoms, 7×7×7 k-mesh): 10 s on 4 vCPUs (AMD EPYC).", "Together these used 76 vCPU-seconds."]}}